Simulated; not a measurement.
{"formula": "C14H8Cl2N4O2", "space_group": "C2/m", "property": "band gap", "method": {"name": "HSE06, without phonons or spin–orbit coupling, but for the values that name the coupling", "program": "dft", "known_error": "In our tests on crystals of molecules or rare-gas atoms, HSE06's gap was 2 to 4.6 eV narrower than our G₀W₀'s and 3.8 narrower than one measured band gap, though 0.3 above one edge of absorption."}, "notes": ["HSE06's band edges were sought on its k-mesh, at points where the ground state's bands lie at or near their edges, and where its own levels pointed to a narrower gap. So a place that symmetry doesn't fix is usually taken from those bands, and is only rough.", "Coordinates of k are in the reciprocal axes of the conventional cell."], "structure": {"cell": {"a": 18.905, "b": 6.7, "c": 10.677, "beta": 92.76}, "sites": [["C", "4i", 0.03, 0, 0.2824], ["C", "4i", 0.0906, 0, 0.3622], ["C", "4i", 0.0956, 0, 0.112], ["C", "4i", 0.0946, 0, 0.7396], ["C", "4i", 0.1531, 0, 0.3011], ["C", "4i", 0.2235, 0, 0.8645], ["C", "4i", 0.3416, 0, 0.7241], ["C", "4i", 0.3469, 0, 0.8549], ["C", "4i", 0.4058, 0, 0.6673], ["C", "4i", 0.4662, 0, 0.8528], ["C", "8j", 0.1258, 0.1811, 0.7718], ["C", "8j", 0.1916, 0.1814, 0.8357], ["H", "4i", 0.0877, 0, 0.4629], ["H", "4i", 0.0972, 0, 0.0105], ["H", "4i", 0.2917, 0, 0.6704], ["H", "4i", 0.4829, 0, 0.0953], ["H", "8j", 0.0985, 0.3184, 0.7461], ["H", "8j", 0.2187, 0.3187, 0.8611], ["O", "4i", 0.0325, 0, 0.6632], ["O", "4i", 0.2904, 0, 0.9265], ["N", "4i", 0.0315, 0, 0.1584], ["N", "4i", 0.1576, 0, 0.1772], ["N", "4i", 0.4088, 0, 0.9197], ["N", "4i", 0.4685, 0, 0.7281], ["Cl", "4i", 0.2323, 0, 0.3901], ["Cl", "4i", 0.4056, 0, 0.5055]], "relaxed_in": "r²SCAN+rVV10", "starting_structure": "a measured one from the Crystallography Open Database"}, "values": {"band_gap_eV": 4.62, "gap_type": "indirect, but nearly direct", "valence_top_at": "near k = (0, 0.4, 0)", "conduction_bottom_at": "zone-boundary point k = (1, 0, 0)", "least_direct_gap_eV": 4.63, "least_direct_gap_at": "zone-boundary point k = (1, 0, 0)", "band_gap_with_spin_orbit_eV": 4.62}, "ground_state": {"method": "r²SCAN+rVV10", "program": "dft", "energy_above_hull_meV_per_atom": 343, "band_gap_eV": 3.72, "magnetic_order": "none"}, "notes_on_the_results": {"notes": ["Spin–orbit coupling doesn't change the gap in r²SCAN on this structure, and so is taken not to change HSE06's.", "The remaining notes are on the crystal's structure and ground state.", "Its volume ends 6% smaller than in the measured structure from which it began. The calculation leaves out thermal and zero-point expansion."]}, "run_times": {"this_property": ["HSE06 single point with band energies (60 atoms, 10 k-points, bands at 4 k-points): 21 s on 32 vCPUs (AMD EPYC).", "r²SCAN single point, 2 runs (60 atoms): 12 s (16 k-points) and 21 s (60 k-points) on 16 vCPUs (Intel Xeon).", "r²SCAN single point with band energies, 2 runs (60 atoms, 16 k-points): 11 s (bands at 15 k-points) and 45 s (bands at 48 k-points) on 16 vCPUs (Intel Xeon).", "r²SCAN+SOC single point with band energies (60 atoms, 16 k-points, with a search for the band edges over many further k-points): 49 s on 16 vCPUs (Intel Xeon).", "Together these used 48 vCPU-minutes.", "Of these, the runs added for a study of the band edges with spin–orbit coupling (methods run: r²SCAN, r²SCAN+SOC) used 37 vCPU-minutes.", "A calculation may also rest on runs that weren't added for it."]}}